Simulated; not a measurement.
{"formula": "CmFeAsO", "space_group": "P4/nmm", "property": "magnetic ground state among collinear orders", "method": {"name": "r²SCAN", "program": "dft", "known_error": "On compounds of Ce, Yb and the actinides in our tests, it told rightly whether a magnet has a net moment or is an antiferromagnet in 29 of 41, and gave moments to 30 of 43 that have no magnetic order."}, "notes": ["The moments are spins alone, and a site's is that within a sphere whose radius is about 0.4 of its atom's shortest bond.", "The values with spin–orbit coupling rest on a further run, with no atom moved and the spins started along c. All the others leave it out.", "Nearly all the compounds of Cm from which the hull is built are copies of like elements' compounds, so a missing competing phase is likelier than usual.", "The fillings of the 5f orbitals in these states weren't compared, so some of the difference between them may not be a coupling of the spins.", "In square sheets of Fe in tetrahedra, r²SCAN gives moments that are too large, and often a gap. Real crystals with such sheets are mostly metals, with smaller moments or, as in FeSe and LiFeAs, no magnetic order."], "caution": "Some of these results are doubtful; see the notes after them.", "structure": {"origin_choice": 2, "cell": {"a": 3.958, "c": 8.677}, "sites": [["Cm", "2c", 0.25, 0.25, 0.362], ["Fe", "2a", 0.75, 0.25, 0], ["As", "2c", 0.25, 0.25, 0.8366], ["O", "2b", 0.75, 0.25, 0.5]], "relaxed_in": "r²SCAN", "starting_structure": "a guess, made by putting other elements into another crystal's structure, with its cell estimated from like compounds, by learned potentials and a fit to DFT's volumes"}, "values": {"magnetic_order": "antiferromagnetic", "kind_of_order_is_decided_in_this_method": true, "net_moment_μB_per_formula_unit": 0.0, "site_moments_μB": {"Cm": [6.32, -6.32], "Fe": [2.86, -2.86]}, "with_spin_orbit": {"sizes_of_spin_moments_μB": {"Cm": 6.14, "Fe": 2.86}}, "without_it_on_the_same_k_points": {"sizes_of_spin_moments_μB": {"Cm": 6.32, "Fe": 2.86}}, "list_of_orders": [{"order": "the ground state's order (spins opposed in half of the Fe–Fe pairs at 2.80 Å, half of the Cm–Cm pairs at 3.68 Å and half of the Cm–Fe pairs at 3.71 Å)", "energy_meV_per_magnetic_atom": -204}, {"order": "spins opposed in half of the Fe–Fe pairs at 2.80 Å, half of the Cm–Cm pairs at 3.68 Å and 3/4 of the Cm–Fe pairs at 3.71 Å", "energy_meV_per_magnetic_atom": -126}, {"order": "spins opposed in half of the Fe–Fe pairs at 2.80 Å, half of the Cm–Cm pairs at 3.68 Å and 1/4 of the Cm–Fe pairs at 3.71 Å", "energy_meV_per_magnetic_atom": -117}, {"order": "spins opposed in all of the Fe–Fe pairs at 2.80 Å, all of the Cm–Cm pairs at 3.68 Å and half of the Cm–Fe pairs at 3.71 Å", "energy_meV_per_magnetic_atom": -93}, {"order": "Cm opposed to Fe (spins opposed in none of the Fe–Fe pairs at 2.80 Å, none of the Cm–Cm pairs at 3.68 Å and all of the Cm–Fe pairs at 3.71 Å)", "energy_meV_per_magnetic_atom": -45}, {"order": "parallel spins", "energy_meV_per_magnetic_atom": 0}]}, "ground_state": {"method": "r²SCAN", "program": "dft", "energy_above_hull_meV_per_atom": 0}, "notes_on_the_results": {"notes": ["By their coarse meshes of k-points, the list's energies can be several meV off.", "Spins are opposed in half of the Fe–Fe pairs at 2.80 Å and in half of the Cm–Cm pairs at 3.68 Å.", "This is the lowest state found from 20 collinear starts. The list's distances and energies, per Cm or Fe atom, are from rougher runs with fewer k-points, on one structure close to the final one. With the two compared states relaxed and with the full k-points, this state lies 180 meV per Cm or Fe atom below parallel spins. The list leaves out further states, from −11.5 up. In the list, the states at −126, −117, −93, −45 and 0 are metals.", "In its magnetic order, a distortion strains the crystal by up to 1.1%, which is averaged out in the structure that is given."]}}